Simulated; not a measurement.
{"formula": "Ta4BAs", "space_group": "P4/mcc", "property": "relaxed structure and formation energy", "method": {"name": "r²SCAN", "program": "our DFT code", "known_error": "On alloys and other crystals with few anions or none in our tests, it missed measured formation enthalpies by 0.05 eV per atom and volumes by 1.5% on average. Its competing phases and elements may have used any of our builds. Put on one zero, their energies agreed within 0.13 meV per atom in nine of ten, but about one magnetic run in fifty ended in another state."}, "notes": ["A learned potential took the relaxation's first steps, and DFT finished it. No distortion of lower symmetry was looked for, except any that an order of spins or orbitals brings, so the crystal may be unstable against one.", "The values with spin–orbit coupling rest on a further run, with no atom moved. All the others leave it out. In our tests on six compounds, our DFT code and VASP differed by 0.01 eV per atom on average in the coupling's effect on the formation energy.", "The hull is built from a list of measured and predicted phases of these elements, in the same method. Most of those were relaxed by a learned potential and then loosely by DFT, which in a few left the potential's cell as it was.", "In our tests the cohesive energies of 22 transition metals missed by 0.4 eV per atom on average, and a compound carries its elements' errors in proportion.", "The states at the Fermi level are averaged over about 0.1 eV.", "Our list of phases has no other structure of this formula, so none was compared."], "structure": {"cell": {"a": 5.931, "c": 5.157}, "sites": [["Ta", "8m", 0.1458, 0.3157, 0], ["B", "2a", 0, 0, 0.25], ["As", "2c", 0.5, 0.5, 0.25]], "relaxed_in": "r²SCAN", "before_relaxation": {"source": "a calculated one from the Alexandria database", "space_group": "P4/mcc", "cell": {"a": 5.973, "c": 5.173}, "sites": [["Ta", "8m", 0.1447, 0.3153, 0], ["B", "2a", 0, 0, 0.25], ["As", "2c", 0.5, 0.5, 0.25]]}}, "values": {"formation_energy_eV_per_atom": -0.494, "energy_above_hull_meV_per_atom": 105, "cohesive_energy_eV_per_atom": 7.31, "band_gap_eV": 0.0, "states_at_fermi_level_per_eV_per_atom": 0.34, "unenhanced_sommerfeld_coefficient_mJ_per_K2_per_mol_of_atoms": 0.81, "density_g_per_cm3": 14.82, "volume_Å3_per_atom": 15.12, "magnetic_order": "none", "formation_energy_with_spin_orbit_eV_per_atom": -0.505, "band_gap_with_spin_orbit_eV": 0.0, "states_at_fermi_level_with_spin_orbit_per_eV_per_atom": 0.31, "dimensions_of_bonding": 3, "is_polar": false, "nearest_neighbours_Å": {"Ta–B": 2.43, "As–As": 2.58}, "neighbours": {"Ta": "2 B at 2.43 Å (64° apart), 2 As at 2.70 Å and 11 Ta at 2.79 to 3.38 Å", "B": "8 Ta at 2.43 Å [BTa₈ square antiprism]", "As": "2 As at 2.58 Å and 8 Ta at 2.70 Å"}, "lowest_mixture_of_other_formulas": [{"formula": "Ta5B2As", "space_group": "I4/mcm", "share_of_atoms": 0.667, "formation_energy_eV_per_atom": -0.698, "structure_is_from": "Alexandria"}, {"formula": "Ta3As", "space_group": "P4_2/n", "share_of_atoms": 0.333, "formation_energy_eV_per_atom": -0.402, "structure_is_from": "the Materials Project"}], "energy_above_that_mixture_meV_per_atom": 105}, "notes_on_the_results": {"notes": ["The formation energy is relative to bcc Ta, α-rhombohedral B and black As (not its usual form).", "No lower state came from starting with parallel spins."]}, "run_times": {"relaxation_and_ground_state": ["The learned potential PET-MAD, first guess at the structure, which DFT may not use (12 atoms): 11 s on 4 vCPUs (Intel Xeon).", "Our DFT code, r²SCAN single point, 5 runs (12 atoms): from 16 s (180 k-points, light settings) to 34 s (490 k-points) on 4 vCPUs (Intel Xeon), summing to 1.9 min.", "Our DFT code, r²SCAN relaxation, 2 runs (12 atoms): 6 s (490 k-points, 4 steps) and 11 s (200 k-points, 6 steps) on 16 vCPUs.", "Our DFT code, r²SCAN single point with band energies (12 atoms, 250 k-points, bands at 138 k-points): 8 s on 16 vCPUs (AMD EPYC).", "Our DFT code, r²SCAN single point with density of states (12 atoms, 108 k-points, 864-point k-mesh for the density of states): 29 s on 4 vCPUs (Intel Xeon).", "Our DFT code, r²SCAN+SOC single point with density of states (12 atoms, 108 k-points, 864-point k-mesh for the density of states): 25 s on 16 vCPUs (Intel Xeon).", "Together these used 23 vCPU-minutes."]}}